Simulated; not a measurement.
{"material": "amorphous Si₇₈H₂₂ at 2.140 g/cm³", "nominal_atomic_percent": {"H": 22.0, "Si": 78.0}, "how_its_cells_were_made": "Learned potentials (NEPs) cooled 6 melts of about 118 atoms (starting temperature 2000 to 2300 K) at 4.6 to 290 K/ps, at the stated density. Of several coolings of each, the amorphous one of lowest energy was annealed by the learned potential PET-MAD. The amorphous ones were 6 from NEP89. VASP, in r²SCAN+rVV10 without spin, then relaxed each glass's atoms at 0 K. Springs hindered gas molecules from forming while it was hot. The density is an input. So fast a quench leaves far more dangling bonds than a real film has, and the composition may really crystallise or unmix.", "cell": "Number 4 of 6. One cell's values scatter about the glass's.", "atoms_in_the_cell": {"H": 26, "Si": 92}, "structure": {"method": "A learned potential's quench, last relaxed in r²SCAN+rVV10 by our DFT code.", "cubic_cell_side_angstrom": 12.652, "positions_angstrom": {"H": [[2.04, 3.61, 10.15], [3.41, 6.11, 2.73], [7.61, 5.57, 6.39], [0.44, 8.9, 12.15], [3.58, 3.81, 8.09], [9.47, 8.46, 7.58], [5.7, 5.36, 8.13], [2.32, 5.86, 8.16], [0.12, 5.26, 9.34], [11.6, 5.39, 7.81], [4.35, 6.43, 5.67], [0.64, 8.08, 10.05], [3.67, 7.99, 9.64], [2.1, 6.72, 5.9], [1.28, 3.29, 7.91], [6.2, 9.64, 4.7], [7.72, 7.49, 5.89], [4.63, 5.8, 11.29], [1.46, 4.47, 6.26], [2.88, 7.29, 11.7], [5.6, 10.55, 7.71], [6.87, 8.86, 8.83], [3.81, 9.41, 7.96], [9.73, 5.44, 6.27], [1.6, 6.3, 11.77], [11.08, 3.58, 7.16]], "Si": [[10.18, 10.95, 10.66], [7.11, 7.78, 9.83], [6.33, 10.32, 0.12], [6.11, 2.8, 6.8], [10.9, 5.57, 3.75], [9.73, 6.69, 2.09], [3.49, 6.49, 1.26], [3.65, 8.39, 11.07], [8.19, 3.07, 4.44], [2.86, 3.15, 11.31], [1.37, 10.16, 6.09], [10.62, 8.26, 8.52], [0.07, 0.91, 2.97], [6.89, 12.17, 3.07], [4.23, 9.55, 3.17], [2.56, 0.93, 11.93], [8.37, 2.44, 6.62], [6.88, 10.93, 4.99], [1.53, 10.49, 1.0], [10.37, 3.32, 3.74], [12.42, 2.38, 1.17], [5.76, 6.81, 1.01], [5.83, 4.93, 11.12], [5.08, 11.33, 1.82], [8.38, 1.16, 11.14], [9.76, 2.19, 9.64], [11.6, 10.37, 8.85], [6.77, 5.58, 9.14], [12.33, 2.29, 4.76], [11.98, 1.12, 6.79], [0.22, 1.05, 11.97], [2.78, 4.39, 0.57], [8.9, 10.44, 5.96], [1.72, 6.94, 7.32], [5.91, 11.92, 11.13], [2.95, 11.06, 4.63], [5.83, 7.68, 3.17], [0.75, 7.81, 3.17], [3.57, 12.15, 10.33], [0.24, 5.87, 12.22], [12.08, 2.35, 10.2], [8.86, 8.24, 5.29], [6.93, 4.82, 0.54], [8.23, 11.87, 7.76], [5.04, 5.76, 4.52], [4.45, 2.63, 8.4], [8.15, 8.21, 2.98], [4.91, 1.92, 5.02], [10.93, 7.17, 5.43], [3.91, 2.91, 1.94], [12.08, 4.66, 10.5], [5.97, 11.78, 6.93], [12.42, 8.93, 4.91], [3.69, 3.72, 4.14], [6.23, 1.48, 11.92], [6.13, 2.74, 1.3], [3.95, 0.04, 6.12], [2.37, 10.37, 11.33], [0.52, 5.53, 3.4], [10.99, 10.8, 5.03], [8.77, 4.32, 9.22], [9.91, 9.04, 11.97], [0.85, 1.93, 8.35], [10.17, 2.91, 1.4], [12.01, 6.75, 7.41], [9.91, 5.39, 10.9], [5.84, 8.28, 11.81], [9.47, 0.84, 0.49], [11.49, 8.29, 1.94], [11.01, 11.98, 3.07], [9.3, 4.96, 0.48], [6.8, 4.66, 5.54], [0.66, 4.49, 1.36], [2.36, 9.11, 7.86], [9.35, 7.56, 10.36], [11.23, 12.11, 12.37], [11.94, 7.98, 12.4], [11.85, 10.58, 1.42], [3.0, 0.72, 8.26], [9.77, 0.96, 7.65], [5.01, 2.89, 10.6], [8.03, 11.78, 10.05], [6.62, 1.76, 3.38], [3.53, 0.59, 1.44], [9.74, 4.27, 7.18], [8.92, 11.89, 2.03], [0.96, 9.51, 9.7], [1.42, 3.97, 4.86], [12.27, 11.49, 6.84], [8.46, 9.79, 1.11], [2.51, 8.57, 1.91], [1.96, 12.14, 2.71]]}}, "density": {"method": "It's an input.", "g_per_cm3": 2.14}, "pressure": {"method": "The static pressure at that density, in r²SCAN+rVV10 by our DFT code.", "known_error": "It was within 1.5 GPa of VASP's in 19 films. It depends on the quench, and isn't a prediction of a deposited film's stress.", "gpa": 2.6}, "thermal_conductivity": {"method": "Calculated by the harmonic theory of Allen and Feldman, in r²SCAN+rVV10 without spin, by our plane-wave PAW DFT code. That relaxed the cell's atoms again at its volume, to 0.003 eV/Å, and found its force constants by perturbation theory, at 500 eV and the k-point (¼, ¼, ¼). They were interpolated to 4×4×4 wavevectors, with the long-ranged forces of the Born charges. A mode's diffusivity sums its couplings to the others by the heat flux, and we gave that sum's delta function a Gaussian's standard deviation of 1.2 meV, which is four spacings of the lower half of the modes. The modes have Bose–Einstein statistics, and the structure is frozen at every temperature. Anharmonicity, the long free paths of sound waves, any electrons' heat and a film's interfaces are left out.", "known_error": "It failed its check, and can read far too low. For 17 films of silicon nitride, silicon and carbon at room temperature, it gave a median 0.7 of the measured value, and 0.4 to 1.0 for eight in ten. It told them apart no better than one constant does. Hydrogenated silicon came out at a third of the measured value, and a bulk diamond-like carbon at under a tenth. Three carbon films read 0.8 to 1.5 at room temperature, and 0.4 to 0.9 at 100 K.", "cautions": ["Some of these results are doubtful; see the notes after them."], "at_300_k_w_per_m_k": 0.629, "along_x_y_and_z_at_300_k_w_per_m_k": [0.652, 0.65, 0.584], "by_temperature_w_per_m_k": {"100 K": 0.38, "150 K": 0.494, "200 K": 0.561, "250 K": 0.602, "300 K": 0.629, "400 K": 0.658, "500 K": 0.673, "600 K": 0.682}, "notes_on_the_results": {"cautions": ["In this cell, halving or doubling the Gaussian changes the value at 100 K by 12%."]}}, "dielectric_response": {"method": "Perturbation theory in r²SCAN+rVV10 by our DFT code, on a shifted 2×2×2 mesh, with the ions' part from the harmonic modes at Γ. One soft mode can dominate that part in a cell.", "known_error": "These weren't checked against measurements, and defect levels in a quenched cell's gap can inflate them. In 16 cells the electronic constant was a median 7% above that of a method in VASP, and the static one 11%.", "electronic_dielectric_constant": 12.3, "static_dielectric_constant": 13.2, "mean_born_charges_e": {"H": -0.64, "Si": 0.18}}, "run_times": ["r²SCAN+rVV10 relaxation, perturbation theory with a field and Allen–Feldman sums in our DFT code (118 atoms): 1,988 s on 16 vCPUs (AMD EPYC)."]}